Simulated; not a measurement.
{"formula": "Cs2HgSn3Se8", "space_group": "P2_12_12_1", "property": "the band gap in LAK, TASK, mTASK or HLE17, semilocal stand-ins for a hybrid", "method": {"name": "a meta-GGA made for gaps, starting from the crystal as relaxed in r²SCAN+rVV10", "program": "VASP 6.6.1", "settings": {"functional": "mTASK"}, "run_in": "mTASK", "in_general": "Each meta-GGA is self-consistent on the ground state's structure and magnetic order, without spin–orbit coupling. Against measured gaps, our mean signed errors for s–p semiconductors and for insulators over 4.5 eV were: TASK +0.1 and −0.5 eV, mTASK +0.4 and +0.5, LAK −0.2 and −2.4, HLE17 −0.3 and −1.7, and r²SCAN −0.6 and −2.5. All were low for oxides with empty d shells, and TASK averaged −0.7 in oxides and fluorides. VASP gives the levels, and our own scripts find the band edges. Any check in GPAW calls Libxc through a wrapper of our own for LAK and HLE17, and makes some of its PAW files afresh."}, "values": {"band_gap_in_mTASK_in_eV": 2.17, "excess_of_the_least_direct_gap_over_the_band_gap_in_mTASK_in_eV": 0}, "structure": {"cell": {"a": 7.962, "b": 12.639, "c": 18.569}, "sites": [["Cs", "4a", 0.2394, 0.1851, 0.1577], ["Cs", "4a", 0.2493, 0.119, 0.5487], ["Hg", "4a", 0.016, 0.9972, 0.3464], ["Sn", "4a", 0.0091, 0.4787, 0.6537], ["Sn", "4a", 0.2329, 0.4245, 0.9843], ["Sn", "4a", 0.2396, 0.4425, 0.3237], ["Se", "4a", 0.0068, 0.117, 0.9494], ["Se", "4a", 0.0144, 0.1077, 0.7379], ["Se", "4a", 0.0263, 0.8744, 0.2286], ["Se", "4a", 0.0357, 0.8666, 0.4594], ["Se", "4a", 0.2359, 0.6347, 0.1593], ["Se", "4a", 0.2347, 0.6236, 0.955], ["Se", "4a", 0.2393, 0.8584, 0.8509], ["Se", "4a", 0.2428, 0.6419, 0.354]], "relaxed_in": "r²SCAN+rVV10", "starting_structure": "a measured one from the Crystallography Open Database"}, "notes_on_the_results": {"notes": ["Band gap in mTASK, by VASP, on the structure that r²SCAN+rVV10 gave: 2.17 eV, direct, at Γ.", "Band gap in r²SCAN+rVV10 itself, by our DFT code in the ground state: 1.40 eV, direct, at Γ."]}, "run_times": {"this_calculation": ["VASP, mTASK ground state and band-edge search (56 atoms, 6 k-points): 56 min on 60 vCPUs (Intel Xeon)."]}}